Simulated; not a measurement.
{"formula": "DyCuGe", "space_group": "P6_3mc", "property": "relaxed structure and ground state", "method": {"name": "PBE0", "program": "our DFT code", "in_general": "The crystal is relaxed with density functional theory in our DFT code, a plane-wave PAW code, using PBE0, a hybrid functional with a quarter of exact exchange, with spin. DFT starts from a learned potential's guess (PET-MAD or PET-OMat) where that lies near the starting structure, and from the starting structure too where the guess goes far. A few collinear magnetic orders are tried wherever a moment survives, and the relaxation keeps the starting symmetry unless such an order lowers it. All this is at 0 K, for perfectly ordered crystals, without zero-point energy, spin–orbit coupling, a Hubbard U or long-range dispersion forces. Here r²SCAN relaxes each crystal first and searches its magnetic orders. PBE0 then relaxes it again on a coarser k-mesh, and its energy is corrected to the usual mesh by the change that r²SCAN shows between the two. In HSE06, where we tested it, that leaves an error of about 2 meV per atom in an insulator, and up to 20 in a metal. Where both functionals give a crystal no moments and a gap of over 0.15 eV, and r²SCAN shows that the coarser mesh displaces its structure, that is corrected in the same way.", "caveats": ["Holding 4f in the core can leave false steps in formation energy against La and Lu, which keep it in the valence. We haven't measured them in PBE0. A frozen 4f shell overstates the lanthanides' contraction. In our r²SCAN tests against measured cells, insulators' volumes were typically 2% too large with Pr or Nd and 1 to 2% too small with Dy to Tm, against 0.5% too large with Y, La or Lu.", "Our PAW files hold the 4f electrons of Dy in the core, as those of a trivalent ion, so its 4f moments and levels are left out unless a method treats that shell by name."]}, "notes": ["Dy is calculated as trivalent, with its 4f electrons held in the core, so their moment and levels are left out. Its PAW file is pslibrary's, regenerated by Quantum ESPRESSO 7.5's atomic code with an added f projector that was set by agreement with VASP.", "Holding 4f in the core can leave false steps in formation energy against La and Lu, which keep it in the valence. We haven't measured them in PBE0. A frozen 4f shell overstates the lanthanides' contraction. In our r²SCAN tests against measured cells, insulators' volumes were typically 2% too large with Pr or Nd and 1 to 2% too small with Dy to Tm, against 0.5% too large with Y, La or Lu.", "PBE0 began from r²SCAN's result, and ran on a coarser k-mesh. Its energy is corrected to the usual mesh by the change that r²SCAN shows between the two, which in a metal leaves it uncertain by 5 to 20 meV per atom."], "values": {"volume_Å3_per_atom": 18.82, "density_g_per_cm3": 8.78, "band_gap_eV": 0.0, "magnetic_order_without_4f_moments": "none"}, "structure": {"cell": {"a": 4.256, "c": 7.199}, "sites": [["Dy", "2a", 0, 0, 0], ["Cu", "2b", "1/3", "2/3", 0.2187], ["Ge", "2b", "1/3", "2/3", 0.777]], "relaxed_in": "PBE0", "starting_structure": "a calculated one from the Materials Project", "before_relaxation": {"space_group": "P6_3mc", "cell": {"a": 4.232, "c": 7.203}, "sites": [["Dy", "2a", 0, 0, 0], ["Cu", "2b", "1/3", "2/3", 0.2139], ["Ge", "2b", "1/3", "2/3", 0.7758]]}}, "notes_on_the_results": {"notes": ["Relaxed DyCuGe: space group P6_3mc, 6 atoms in the primitive cell, 18.82 Å³ per atom, 8.78 g/cm³", "Neighbours: Dy has 6 Cu (3 at 2.92 and 3 at 3.18 Å), 6 Ge (3 at 2.94 and 3 at 3.16 Å) and 2 Dy at 3.60 Å. Cu has 4 Ge (3 at 2.49 and 1 at 3.18 Å) and 6 Dy (3 at 2.92 and 3 at 3.18 Å). Ge has 4 Cu (3 at 2.49 and 1 at 3.18 Å) and 6 Dy (3 at 2.94 and 3 at 3.16 Å).", "Formation energy: −0.794 eV per atom, from hcp Dy (space group P6_3/mmc, with weak antiferromagnetic 5d moments in PBE0), fcc Cu (space group Fm-3m) and Ge (space group Fd-3m).", "Magnetism: no moments. Dy's 4f moment is left out, since its 4f electrons are held in the core. No lower state with moments came from a search in r²SCAN.", "r²SCAN had relaxed the crystal to 18.71 Å³ per atom.", "Band gap (PBE0): none, so it is a metal."]}, "run_times": {"this_calculation": ["The learned potential PET-OMat, first guess at the structure, which DFT may not use (6 atoms): 9 s on 4 vCPUs (Intel Xeon).", "Our DFT code, r²SCAN single point, 7 runs (6 atoms): from 10 s (144 k-points) to 21 s (1,008 k-points) on 4 vCPUs, summing to 1.8 min.", "Our DFT code, r²SCAN relaxation (6 atoms, 405 k-points, 7 steps): 21 s on 4 vCPUs (AMD EPYC).", "Our DFT code, PBE0 relaxation (6 atoms, 144 k-points, 7 steps): 8.8 min on 16 vCPUs (Intel Xeon).", "Together these used 2.5 vCPU-hours."]}}